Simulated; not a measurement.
{"formula": "ScAlTeO6", "space_group": "P-31c", "property": "point defect", "of": {"defect": "Ce on Sc's site"}, "method": {"name": "r²SCAN supercell at one k-point, searched from several starting structures in PBEsol, corrected for its size, and set against HSE06's band edges", "program": "VASP 6.6.1, with our DFT code for the band edges and the permittivity, and pydefect 0.10.1 for the correction", "known_error": "Levels of a 4f shell weren't checked against measurement, but in r²SCAN Eu's lay 1.1 and 2.9 eV nearer the valence band, in two crystals, than an empirical model of spectra puts them; formation energies were 0.5 eV off for Schottky and Frenkel pairs, nearly all in halides, and a like calculation of neutral oxygen vacancies was 0.8 eV off."}, "notes": ["Charges from +1 to −3 were calculated, in a supercell of 72 atoms whose images lie 9.9 Å apart. There, at one mean-value k-point, away from Γ, VASP relaxed 16 defect structures with PBEsol, and then, with r²SCAN, the best at each charge that the defect held. A relaxation stops, often at its first step in the second functional, once it is predicted to gain under 4 meV more in the first or 8 meV in the second, and that gain is counted. One that runs out of steps may have up to 50 meV left. The size correction (after Kumagai and Oba) uses a static permittivity of 13.3 to 13.4 by axis.", "The remaining notes are on the crystal's structure and ground state.", "The gap in r²SCAN is typically 20 to 30% too narrow, by our tests."], "caution": "Some of these results are doubtful; see the notes after them.", "values": {"host_band_gap_eV": 5.29, "stable_charges": null, "transition_levels": [{"charges": "+1/0", "above_valence_band_eV": 3.34, "below_conduction_band_eV": 1.95}, {"charges": "0/-1", "above_valence_band_eV": null, "below_conduction_band_eV": null}, {"charges": "-1/-2", "above_valence_band_eV": null, "below_conduction_band_eV": null}], "formation_energy_with_fermi_level_at_valence_band_top_eV": {"+1": -2.06, "0": 1.28, "-1": null, "-2": 10.49}, "formation_energy_with_fermi_level_in_mid_gap_eV": 0.59, "growth_for_these_energies": {"favours_the_defect": "most", "chemical_potentials_from_elements_at_0_K_eV": {"Ce": -8.95, "Sc": -8.34}, "in_equilibrium_with": ["the phases into which the crystal would decompose, in its place", "solid Sc₂TeO₆ from the Materials Project", "solid CeO₂ from the Materials Project", "solid Ce(TeO₃)₂ from the Materials Project"]}, "unpaired_electrons": {"+1": 0, "0": 1, "-1": 0, "-2": 1}, "capture_of_a_carrier": {"charge_before": 0, "captures": "hole", "zero_phonon_line_eV": 3.34, "relaxation_energy_eV": 0.85, "mean_phonon_energy_meV": 83, "huang_rhys_factor": 10.2, "classical_barrier_to_nonradiative_capture_eV": 1.84, "emission_peak_if_radiative_eV": 2.49, "emission_width_at_300_K_eV": 0.65}}, "structure": {"cell": {"a": 4.957, "c": 9.149}, "sites": [["Sc", "2b", 0, 0, 0], ["Al", "2c", "1/3", "2/3", 0.25], ["Te", "2d", "2/3", "1/3", 0.25], ["O", "12i", 0.0026, 0.355, 0.1361]], "relaxed_in": "r²SCAN", "starting_structure": "a calculated one from the Alexandria database"}, "ground_state": {"method": "r²SCAN", "program": "our DFT code", "energy_above_hull_meV_per_atom": 24, "magnetic_order": "none"}, "notes_on_the_results": {"notes": ["Aligned by the mean electrostatic potential, HSE06's valence-band top lies 0.84 eV below r²SCAN's, and its conduction-band bottom 0.46 eV above r²SCAN's, whose gap is 3.99 eV with the supercell's settings. These values leave out spin–orbit coupling, which hardly changes the ground state's gap. Unless it is said below, a deep level stays put while those edges move, so its depth changes by that edge's shift.", "At a charge of +1, it has 6 O at 2.24 Å, where Sc had 6 O at 2.15 Å. At a charge of 0, with one unpaired electron and 96% of the atoms' spin on one Ce, it has 6 O at 2.32 Å, where Sc had 6 O at 2.15 Å. At a charge of −2, with one unpaired electron and 95% of the atoms' spin on one Ce, it has 6 O at 2.23 to 2.35 Å, where Sc had 6 O at 2.15 Å. At a charge of −3, with two unpaired electrons and 51% of the atoms' spin on one Ce, it has 6 O at 2.23 to 2.36 Å, where Sc had 6 O at 2.15 Å.", "These energies put the crystal 24 meV per atom above its competing phases of other formulas, which is within the functional's error, so it is taken as level with them, which narrows the chemical potentials' range or fixes them.", "At a charge of 0 the defect can capture a hole from the valence-band top, which frees 3.34 eV. The atoms then move, by 1.0 amu^½ Å in mass-weighted distance, and give 0.85 eV to phonons, so the emission peaks at 2.49 eV. Of that relaxation, 0.36 eV is the correction for the cell's size, mostly for the ions' polarisation beyond it. The motion and its forces are only those within the cell. By the forces that set off that motion, the phonons' mean energy is 83 meV, and so the Huang–Rhys factor is 10. That makes the band 0.62 eV wide at half its height in the cold, and 0.65 eV at 300 K. The two states' parabolas cross 1.8 eV up, which is the classical barrier to capture without light. Any error in HSE06's gap passes into these energies. Stiff modes rule the phonons' mean energy, so the Huang–Rhys factor is a lower bound. This isn't the light of a transition within Ce's own d or f shells, which wasn't calculated. The hole is taken from its band's edge, though by this method it first traps itself in this crystal, by 0.75 eV, which would lower the zero-phonon line by as much. In our tests in GaN, this method's emission peaks were 0.15 to 0.9 eV too low.", "Where Ce has a partly filled d or f shell, its levels are less sure, since r²SCAN misplaces such a shell. The spin isn't settled, since with no unpaired electrons the charge of −3 lies only about 0.07 eV higher than with two. Spin–orbit coupling is left out, though it is strong in the f shell of Ce.", "At a charge of −3, but for the move of the conduction-band bottom to HSE06's, electrons are bound hardly more deeply than in the perfect crystal, if at all, and may lie on the host. So that charge isn't counted. The closed shell at a charge of −1 came out unstable beside a stable open one, from whose structure it wasn't started. So a lower form or spin of it may have been missed, and its energy and levels aren't settled. Whether a charge more negative than −2 is stable isn't known, since that turns on an energy that this method can't give.", "These numbers aren't settled, and are only for information. The charges that came out stable are +1, 0, −2 and −3. With the Fermi level at the valence-band top, the formation energy came out at 6.34 eV at a charge of −1 and 15.53 eV at −3. Counted from the valence-band top, the runs put the level (0/−2) at 4.61 eV and the level (−2/−3) at 5.03 eV.", "O₂ is taken as no richer than at 1000 K and 1 bar, and all else is at 0 K. With the Fermi level less than 2.06 eV above the valence-band top, or less than 0.05 eV below the conduction-band bottom, its energy is below zero, so it would form until it had pushed the Fermi level back.", "Its structure at a charge of −1 isn't described here, and may differ by bonds that are broken or made. Each charge's spin was chosen at a k-point that splits degenerate levels, and in PBEsol unless another came close there, so a higher one may be the true one. Only the nearest neighbours are listed, so longer bonds may be left out. HSE06 often makes so wide a gap too narrow, by a few tenths of an eV or, in the widest, by over 2 eV, so levels may lie further from one edge or both than is given, and one just inside the true gap may be missed. The edges' error also passes into the formation energies of charged states, and of those with a shallow or localised carrier."]}, "run_times": {"this_property": ["Our DFT code, r²SCAN single point (18 atoms, 75 k-points): 7 s on 4 vCPUs (AMD EPYC).", "Our DFT code, HSE06 single point with band energies (18 atoms, 32 k-points, bands at 3 k-points): 35 s on 16 vCPUs (AMD EPYC).", "Our DFT code, r²SCAN single point with band energies (18 atoms, 144 k-points, bands at 4 k-points): 12 s on 4 vCPUs (AMD EPYC).", "Our DFT code, r²SCAN DFPT Γ-point phonons, permittivity and Born charges with their ground state (18 atoms, 75 k-points, further k-points of its own for the field's response): 35 s on 16 vCPUs (AMD EPYC).", "pydefect, finite-size charge corrections, 21 runs: 1 to 3 s each on 4 vCPUs, summing to 43 s.", "Its runs, timed or not, include those on the perfect crystal, and any on an element, but not those behind its hull of competing phases."]}}